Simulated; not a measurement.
{"formula": "W2Rh3Zn", "space_group": "P4/mmm", "property": "relaxed structure and formation energy", "method": {"name": "r²SCAN", "program": "our DFT code", "known_error": "On alloys and other crystals with few anions or none in our tests, it missed measured formation enthalpies by 0.05 eV per atom and volumes by 1.5% on average. Its competing phases and elements may have used any of our builds. Put on one zero, their energies agreed within 0.13 meV per atom in nine of ten, but about one magnetic run in fifty ended in another state."}, "notes": ["A learned potential took the relaxation's first steps, and DFT finished it. No distortion of lower symmetry was looked for, except any that an order of spins or orbitals brings, so the crystal may be unstable against one.", "The values with spin–orbit coupling rest on a further run, with no atom moved. All the others leave it out. In our tests on six compounds, our DFT code and VASP differed by 0.01 eV per atom on average in the coupling's effect on the formation energy.", "The hull is built from a list of measured and predicted phases of these elements, in the same method. Most of those were relaxed by a learned potential and then loosely by DFT, which in a few left the potential's cell as it was.", "In our tests the cohesive energies of 22 transition metals missed by 0.4 eV per atom on average, and a compound carries its elements' errors in proportion.", "The states at the Fermi level are averaged over about 0.1 eV.", "A label such as Rh1 counts that element's sites, in the structure's order.", "The formation energy is relative to bcc W, fcc Rh and hcp Zn.", "Our list of phases has no other structure of this formula, so none was compared."], "structure": {"cell": {"a": 2.781, "c": 11.019}, "sites": [["W", "2g", 0, 0, 0.1755], ["Rh", "1c", 0.5, 0.5, 0], ["Rh", "2h", 0.5, 0.5, 0.3413], ["Zn", "1b", 0, 0, 0.5]], "relaxed_in": "r²SCAN", "before_relaxation": {"source": "a calculated one from the Alexandria database", "space_group": "P4/mmm", "cell": {"a": 2.807, "c": 11.143}, "sites": [["W", "2g", 0, 0, 0.1746], ["Rh", "1c", 0.5, 0.5, 0], ["Rh", "2h", 0.5, 0.5, 0.3387], ["Zn", "1b", 0, 0, 0.5]]}}, "values": {"formation_energy_eV_per_atom": -0.281, "energy_above_hull_meV_per_atom": 19, "cohesive_energy_eV_per_atom": 5.9, "band_gap_eV": 0.0, "states_at_fermi_level_per_eV_per_atom": 0.48, "unenhanced_sommerfeld_coefficient_mJ_per_K2_per_mol_of_atoms": 1.13, "density_g_per_cm3": 14.46, "volume_Å3_per_atom": 14.2, "magnetic_order": "none", "formation_energy_with_spin_orbit_eV_per_atom": -0.27, "band_gap_with_spin_orbit_eV": 0.0, "states_at_fermi_level_with_spin_orbit_per_eV_per_atom": 0.49, "dimensions_of_bonding": 3, "is_polar": false, "nearest_neighbours_Å": {"Rh–Zn": 2.63, "W–Rh": 2.68}, "neighbours": {"W": "8 Rh (4 at 2.68 and 4 at 2.76 Å) and 4 W at 2.78 Å [cuboctahedron]", "Rh1": "8 W at 2.76 Å and 4 Rh at 2.78 Å [cuboctahedron]", "Rh2": "4 Zn at 2.63 Å, 4 W at 2.68 Å and 4 Rh at 2.78 Å [cuboctahedron]", "Zn": "8 Rh at 2.63 Å and 4 Zn at 2.78 Å [cuboctahedron]"}, "shortest_distances_of_other_pairs_Å": {"W–Zn": 3.58}, "lowest_mixture_of_other_formulas": [{"formula": "WRh2", "space_group": "Pnma", "share_of_atoms": 0.45, "formation_energy_eV_per_atom": -0.264, "structure_is_from": "Alexandria"}, {"formula": "WRh6Zn5", "space_group": "Cmmm", "share_of_atoms": 0.4, "formation_energy_eV_per_atom": -0.452, "structure_is_by_analogy": true}, {"formula": "W", "share_of_atoms": 0.15}], "energy_above_that_mixture_meV_per_atom": 19}, "notes_on_the_results": {"notes": ["No lower state came from starting with parallel or opposed spins."]}, "run_times": {"relaxation_and_ground_state": ["The learned potential PET-MAD, first guess at the structure, which DFT may not use (6 atoms): 15 s on 4 vCPUs (AMD EPYC).", "Our DFT code, r²SCAN single point, 12 runs: from 6 s (6 atoms, 392 k-points, light settings) to 28 s (12 atoms, 200 k-points, spin-polarised, light settings) on 4 vCPUs (AMD EPYC), summing to 2.8 min.", "Our DFT code, r²SCAN relaxation (6 atoms, 484 k-points, 5 steps): 19 s on 4 vCPUs (AMD EPYC).", "Our DFT code, r²SCAN single point with band energies (6 atoms, 512 k-points, bands at 241 k-points): 15 s on 4 vCPUs (AMD EPYC).", "Our DFT code, r²SCAN single point with density of states (6 atoms, 363 k-points, 2,904-point k-mesh for the density of states): 15 s on 4 vCPUs (AMD EPYC).", "Our DFT code, r²SCAN+SOC single point with density of states (6 atoms, 363 k-points, 2,904-point k-mesh for the density of states): 13 s on 16 vCPUs (AMD EPYC).", "Together these used 19 vCPU-minutes."]}}